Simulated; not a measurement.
{"formula": "NaInP2O7", "space_group": "P2_1/c", "property": "infrared spectrum", "method": {"name": "r²SCAN, from the harmonic vibrations at Γ and the Born charges", "program": "dft", "known_error": "In our tests of r²SCAN on 200 measured infrared and Raman lines of 41 crystals, half of the frequencies were within 1.6% and nine in ten within 7%, soft ones worst, but no intensity was compared with a measurement."}, "notes": ["By symmetry, the optical modes are 33Ag + 33Bg, seen in Raman spectra alone; and 32Au + 31Bu, seen in infrared spectra alone.", "Only a few kinds of bond are examined in naming a mode's motion, so it may also stretch others.", "The lines are at their harmonic, transverse frequencies. Stability away from Γ wasn't calculated. Intensities are areas, averaged over directions and for a mole of the formula as it's written. A relative one has the largest as 100, and is null where symmetry forbids the line. Brackets give the direction of the field that is absorbed. Only the main shares of the kinetic energy are given.", "The remaining notes are on the crystal's structure and ground state.", "The gap in r²SCAN is typically 20 to 30% too narrow, by our tests."], "structure": {"cell": {"a": 7.51, "b": 8.166, "c": 9.863, "beta": 112.19}, "sites": [["Na", "4e", 0.2163, 0.0199, 0.215], ["In", "4e", 0.2458, 0.0037, 0.7498], ["P", "4e", 0.1727, 0.7169, 0.9532], ["P", "4e", 0.4253, 0.2481, 0.0386], ["O", "4e", 0.0405, 0.5881, 0.8573], ["O", "4e", 0.1237, 0.609, 0.3937], ["O", "4e", 0.2, 0.7134, 0.1138], ["O", "4e", 0.3216, 0.2246, 0.8747], ["O", "4e", 0.3233, 0.1284, 0.5954], ["O", "4e", 0.371, 0.6661, 0.9356], ["O", "4e", 0.4686, 0.0885, 0.1259]], "relaxed_in": "r²SCAN", "starting_structure": "a measured one from the Crystallography Open Database"}, "values": {"infrared_active_lines": 63, "strongest_line_cm-1": 1112, "its_intensity_km_per_mol": 1392, "total_intensity_km_per_mol": 7226, "highest_polar_longitudinal_frequency_cm-1": 1268, "lines": [{"frequency_cm-1": 63, "symmetry": "Ag", "relative_intensity": null, "raman_active": true, "kinetic_energy": "O 59%, In 21%"}, {"frequency_cm-1": 76, "symmetry": "Bu (⊥ b)", "relative_intensity": 0, "raman_active": false, "kinetic_energy": "Na 75%, In 15%"}, {"frequency_cm-1": 77, "symmetry": "Ag", "relative_intensity": null, "raman_active": true, "kinetic_energy": "Na 39%, O 35%, In 16%"}, {"frequency_cm-1": 78, "symmetry": "Bg", "relative_intensity": null, "raman_active": true, "kinetic_energy": "Na 32%, In 31%, O 25%"}, {"frequency_cm-1": 82, "symmetry": "Au (∥ b)", "relative_intensity": 0, "raman_active": false, "kinetic_energy": "O 60%, P 17%, Na 16%"}, {"frequency_cm-1": 86, "symmetry": "Bg", "relative_intensity": null, "raman_active": true, "kinetic_energy": "Na 48%, In 28%, O 17%"}, {"frequency_cm-1": 86, "symmetry": "Ag", "relative_intensity": null, "raman_active": true, "kinetic_energy": "Na 31%, O 30%, In 29%"}, {"frequency_cm-1": 86, "symmetry": "Au (∥ b)", "relative_intensity": 3, "raman_active": false, "kinetic_energy": "Na 95%"}, {"frequency_cm-1": 87, "symmetry": "Bu (⊥ b)", "relative_intensity": 0, "raman_active": false, "kinetic_energy": "O 72%, P 17%"}, {"frequency_cm-1": 102, "symmetry": "Ag", "relative_intensity": null, "raman_active": true, "kinetic_energy": "In 38%, Na 35%, O 18%"}, {"frequency_cm-1": 106, "symmetry": "Bg", "relative_intensity": null, "raman_active": true, "kinetic_energy": "In 36%, O 34%, Na 19%"}, {"frequency_cm-1": 113, "symmetry": "Bg", "relative_intensity": null, "raman_active": true, "kinetic_energy": "O 47%, Na 21%, In 18%"}, {"frequency_cm-1": 115, "symmetry": "Au (∥ b)", "relative_intensity": 0, "raman_active": false, "kinetic_energy": "In 51%, Na 31%, O 15%"}, {"frequency_cm-1": 125, "symmetry": "Bu (⊥ b)", "relative_intensity": 1, "raman_active": false, "kinetic_energy": "O 71%, P 16%"}, {"frequency_cm-1": 128, "symmetry": "Au (∥ b)", "relative_intensity": 0, "raman_active": false, "kinetic_energy": "O 64%, Na 18%"}, {"frequency_cm-1": 129, "symmetry": "Bg", "relative_intensity": null, "raman_active": true, "kinetic_energy": "O 80%"}, {"frequency_cm-1": 134, "symmetry": "Ag", "relative_intensity": null, "raman_active": true, "kinetic_energy": "In 35%, Na 31%, O 28%"}, {"frequency_cm-1": 137, "symmetry": "Au (∥ b)", "relative_intensity": 0, "raman_active": false, "kinetic_energy": "O 58%, P 22%"}, {"frequency_cm-1": 141, "symmetry": "Bu (⊥ b)", "relative_intensity": 1, "raman_active": false, "kinetic_energy": "Na 64%, O 17%"}, {"frequency_cm-1": 144, "symmetry": "Ag", "relative_intensity": null, "raman_active": true, "kinetic_energy": "O 50%, Na 28%, In 18%"}, {"frequency_cm-1": 146, "symmetry": "Bg", "relative_intensity": null, "raman_active": true, "kinetic_energy": "Na 51%, O 23%, In 20%"}, {"frequency_cm-1": 150, "symmetry": "Ag", "relative_intensity": null, "raman_active": true, "kinetic_energy": "O 41%, Na 34%"}, {"frequency_cm-1": 152, "symmetry": "Bu (⊥ b)", "relative_intensity": 6, "raman_active": false, "kinetic_energy": "O 48%, In 28%, Na 17%"}, {"frequency_cm-1": 155, "symmetry": "Bg", "relative_intensity": null, "raman_active": true, "kinetic_energy": "O 65%, Na 17%"}, {"frequency_cm-1": 156, "symmetry": "Au (∥ b)", "relative_intensity": 0, "raman_active": false, "kinetic_energy": "In 54%, O 37%"}, {"frequency_cm-1": 159, "symmetry": "Au (∥ b)", "relative_intensity": 8, "raman_active": false, "kinetic_energy": "O 58%, In 24%"}, {"frequency_cm-1": 159, "symmetry": "Bg", "relative_intensity": null, "raman_active": true, "kinetic_energy": "O 69%"}, {"frequency_cm-1": 160, "symmetry": "Bu (⊥ b)", "relative_intensity": 2, "raman_active": false, "kinetic_energy": "O 82%"}, {"frequency_cm-1": 161, "symmetry": "Ag", "relative_intensity": null, "raman_active": true, "kinetic_energy": "O 62%, In 17%"}, {"frequency_cm-1": 171, "symmetry": "Bg", "relative_intensity": null, "raman_active": true, "kinetic_energy": "O 55%, In 20%"}, {"frequency_cm-1": 172, "symmetry": "Ag", "relative_intensity": null, "raman_active": true, "kinetic_energy": "O 59%, P 23%, Na 17%", "motion": "shifts P₂O₇ groups"}, {"frequency_cm-1": 174, "symmetry": "Au (∥ b)", "relative_intensity": 0, "raman_active": false, "kinetic_energy": "Na 37%, In 32%, O 29%"}, {"frequency_cm-1": 176, "symmetry": "Bu (⊥ b)", "relative_intensity": 5, "raman_active": false, "kinetic_energy": "O 47%, Na 29%"}, {"frequency_cm-1": 179, "symmetry": "Bg", "relative_intensity": null, "raman_active": true, "kinetic_energy": "O 59%, P 19%, Na 18%"}, {"frequency_cm-1": 180, "symmetry": "Bu (⊥ b)", "relative_intensity": 0, "raman_active": false, "kinetic_energy": "O 54%, Na 29%"}, {"frequency_cm-1": 189, "symmetry": "Ag", "relative_intensity": null, "raman_active": true, "kinetic_energy": "O 47%, Na 30%"}, {"frequency_cm-1": 191, "symmetry": "Ag", "relative_intensity": null, "raman_active": true, "kinetic_energy": "O 66%, In 18%"}, {"frequency_cm-1": 191, "symmetry": "Au (∥ b)", "relative_intensity": 0, "raman_active": false, "kinetic_energy": "O 69%, P 20%"}, {"frequency_cm-1": 198, "symmetry": "Bu (⊥ b)", "relative_intensity": 7, "raman_active": false, "kinetic_energy": "O 43%, In 36%"}, {"frequency_cm-1": 199, "symmetry": "Bg", "relative_intensity": null, "raman_active": true, "kinetic_energy": "O 34%, In 34%, Na 25%"}, {"frequency_cm-1": 200, "symmetry": "Au (∥ b)", "relative_intensity": 0, "raman_active": false, "kinetic_energy": "O 63%, Na 23%"}, {"frequency_cm-1": 216, "symmetry": "Au (∥ b)", "relative_intensity": 1, "raman_active": false, "kinetic_energy": "O 36%, Na 31%, In 28%"}, {"frequency_cm-1": 216, "symmetry": "Bu (⊥ b)", "relative_intensity": 3, "raman_active": false, "kinetic_energy": "O 52%, In 26%, Na 16%"}, {"frequency_cm-1": 217, "symmetry": "Ag", "relative_intensity": null, "raman_active": true, "kinetic_energy": "O 50%, In 25%, Na 18%"}, {"frequency_cm-1": 218, "symmetry": "Bg", "relative_intensity": null, "raman_active": true, "kinetic_energy": "O 44%, Na 31%, In 17%"}, {"frequency_cm-1": 239, "symmetry": "Bu (⊥ b)", "relative_intensity": 5, "raman_active": false, "kinetic_energy": "O 70%"}, {"frequency_cm-1": 243, "symmetry": "Ag", "relative_intensity": null, "raman_active": true, "kinetic_energy": "O 77%", "motion": "bends P₂O₇ groups"}, {"frequency_cm-1": 249, "symmetry": "Au (∥ b)", "relative_intensity": 1, "raman_active": false, "kinetic_energy": "O 71%, P 17%"}, {"frequency_cm-1": 251, "symmetry": "Ag", "relative_intensity": null, "raman_active": true, "kinetic_energy": "O 63%, In 16%"}, {"frequency_cm-1": 259, "symmetry": "Au (∥ b)", "relative_intensity": 2, "raman_active": false, "kinetic_energy": "O 81%"}, {"frequency_cm-1": 260, "symmetry": "Bg", "relative_intensity": null, "raman_active": true, "kinetic_energy": "O 54%, In 26%, P 16%"}, {"frequency_cm-1": 260, "symmetry": "Bu (⊥ b)", "relative_intensity": 4, "raman_active": false, "kinetic_energy": "O 57%, In 26%"}, {"frequency_cm-1": 275, "symmetry": "Bg", "relative_intensity": null, "raman_active": true, "kinetic_energy": "O 82%"}, {"frequency_cm-1": 293, "symmetry": "Ag", "relative_intensity": null, "raman_active": true, "kinetic_energy": "O 80%"}, {"frequency_cm-1": 298, "symmetry": "Bu (⊥ b)", "relative_intensity": 7, "raman_active": false, "kinetic_energy": "O 80%", "motion": "bends P₂O₇ groups"}, {"frequency_cm-1": 319, "symmetry": "Au (∥ b)", "relative_intensity": 3, "raman_active": false, "kinetic_energy": "O 84%", "motion": "bends P₂O₇ groups"}, {"frequency_cm-1": 331, "symmetry": "Bg", "relative_intensity": null, "raman_active": true, "kinetic_energy": "O 79%", "motion": "bends P₂O₇ groups"}, {"frequency_cm-1": 333, "symmetry": "Au (∥ b)", "relative_intensity": 1, "raman_active": false, "kinetic_energy": "O 88%", "motion": "bends P₂O₇ groups"}, {"frequency_cm-1": 340, "symmetry": "Bu (⊥ b)", "relative_intensity": 0, "raman_active": false, "kinetic_energy": "O 83%", "motion": "bends P₂O₇ groups"}, {"frequency_cm-1": 341, "symmetry": "Ag", "relative_intensity": null, "raman_active": true, "kinetic_energy": "O 90%", "motion": "bends P₂O₇ groups"}, {"frequency_cm-1": 345, "symmetry": "Bg", "relative_intensity": null, "raman_active": true, "kinetic_energy": "O 79%", "motion": "stretches In–O"}, {"frequency_cm-1": 358, "symmetry": "Bu (⊥ b)", "relative_intensity": 3, "raman_active": false, "kinetic_energy": "O 85%", "motion": "bends P₂O₇ groups"}, {"frequency_cm-1": 365, "symmetry": "Ag", "relative_intensity": null, "raman_active": true, "kinetic_energy": "O 83%", "motion": "bends P₂O₇ groups"}, {"frequency_cm-1": 368, "symmetry": "Au (∥ b)", "relative_intensity": 2, "raman_active": false, "kinetic_energy": "O 80%", "motion": "bends P₂O₇ groups"}, {"frequency_cm-1": 374, "symmetry": "Bg", "relative_intensity": null, "raman_active": true, "kinetic_energy": "O 84%", "motion": "bends P₂O₇ groups"}, {"frequency_cm-1": 394, "symmetry": "Au (∥ b)", "relative_intensity": 0, "raman_active": false, "kinetic_energy": "O 93%", "motion": "bends P₂O₇ groups"}, {"frequency_cm-1": 395, "symmetry": "Bg", "relative_intensity": null, "raman_active": true, "kinetic_energy": "O 86%", "motion": "bends P₂O₇ groups"}, {"frequency_cm-1": 404, "symmetry": "Bu (⊥ b)", "relative_intensity": 2, "raman_active": false, "kinetic_energy": "O 87%", "motion": "bends P₂O₇ groups"}, {"frequency_cm-1": 406, "symmetry": "Ag", "relative_intensity": null, "raman_active": true, "kinetic_energy": "O 91%", "motion": "bends P₂O₇ groups"}, {"frequency_cm-1": 423, "symmetry": "Au (∥ b)", "relative_intensity": 1, "raman_active": false, "kinetic_energy": "O 90%", "motion": "bends P₂O₇ groups"}, {"frequency_cm-1": 429, "symmetry": "Bu (⊥ b)", "relative_intensity": 2, "raman_active": false, "kinetic_energy": "O 92%", "motion": "bends P₂O₇ groups"}, {"frequency_cm-1": 434, "symmetry": "Ag", "relative_intensity": null, "raman_active": true, "kinetic_energy": "O 92%", "motion": "bends P₂O₇ groups"}, {"frequency_cm-1": 437, "symmetry": "Bg", "relative_intensity": null, "raman_active": true, "kinetic_energy": "O 95%", "motion": "bends P₂O₇ groups"}, {"frequency_cm-1": 479, "symmetry": "Bg", "relative_intensity": null, "raman_active": true, "kinetic_energy": "O 77%, P 22%", "motion": "bends P₂O₇ groups"}, {"frequency_cm-1": 479, "symmetry": "Bu (⊥ b)", "relative_intensity": 0, "raman_active": false, "kinetic_energy": "O 77%, P 23%", "motion": "bends P₂O₇ groups"}, {"frequency_cm-1": 482, "symmetry": "Au (∥ b)", "relative_intensity": 0, "raman_active": false, "kinetic_energy": "O 75%, P 23%", "motion": "bends P₂O₇ groups"}, {"frequency_cm-1": 483, "symmetry": "Ag", "relative_intensity": null, "raman_active": true, "kinetic_energy": "O 79%, P 19%", "motion": "bends P₂O₇ groups"}, {"frequency_cm-1": 510, "symmetry": "Bu (⊥ b)", "relative_intensity": 24, "raman_active": false, "kinetic_energy": "O 64%, P 35%", "motion": "bends P₂O₇ groups"}, {"frequency_cm-1": 512, "symmetry": "Au (∥ b)", "relative_intensity": 1, "raman_active": false, "kinetic_energy": "O 66%, P 31%", "motion": "bends P₂O₇ groups"}, {"frequency_cm-1": 513, "symmetry": "Bg", "relative_intensity": null, "raman_active": true, "kinetic_energy": "O 67%, P 33%", "motion": "bends P₂O₇ groups"}, {"frequency_cm-1": 513, "symmetry": "Ag", "relative_intensity": null, "raman_active": true, "kinetic_energy": "O 70%, P 29%", "motion": "bends P₂O₇ groups"}, {"frequency_cm-1": 522, "symmetry": "Bg", "relative_intensity": null, "raman_active": true, "kinetic_energy": "O 83%, P 16%", "motion": "bends P₂O₇ groups"}, {"frequency_cm-1": 528, "symmetry": "Au (∥ b)", "relative_intensity": 0, "raman_active": false, "kinetic_energy": "O 82%, P 18%", "motion": "bends P₂O₇ groups"}, {"frequency_cm-1": 530, "symmetry": "Ag", "relative_intensity": null, "raman_active": true, "kinetic_energy": "O 74%, P 24%", "motion": "bends P₂O₇ groups"}, {"frequency_cm-1": 532, "symmetry": "Bu (⊥ b)", "relative_intensity": 6, "raman_active": false, "kinetic_energy": "O 78%, P 21%", "motion": "bends P₂O₇ groups"}, {"frequency_cm-1": 547, "symmetry": "Bu (⊥ b)", "relative_intensity": 8, "raman_active": false, "kinetic_energy": "O 77%, P 22%", "motion": "bends P₂O₇ groups"}, {"frequency_cm-1": 551, "symmetry": "Ag", "relative_intensity": null, "raman_active": true, "kinetic_energy": "O 78%, P 20%", "motion": "bends P₂O₇ groups"}, {"frequency_cm-1": 552, "symmetry": "Au (∥ b)", "relative_intensity": 0, "raman_active": false, "kinetic_energy": "O 75%, P 23%", "motion": "bends P₂O₇ groups"}, {"frequency_cm-1": 555, "symmetry": "Bg", "relative_intensity": null, "raman_active": true, "kinetic_energy": "O 74%, P 24%", "motion": "bends P₂O₇ groups"}, {"frequency_cm-1": 577, "symmetry": "Ag", "relative_intensity": null, "raman_active": true, "kinetic_energy": "O 72%, P 28%", "motion": "bends P₂O₇ groups"}, {"frequency_cm-1": 583, "symmetry": "Bu (⊥ b)", "relative_intensity": 5, "raman_active": false, "kinetic_energy": "O 73%, P 24%", "motion": "bends P₂O₇ groups"}, {"frequency_cm-1": 584, "symmetry": "Au (∥ b)", "relative_intensity": 7, "raman_active": false, "kinetic_energy": "O 77%, P 22%", "motion": "bends P₂O₇ groups"}, {"frequency_cm-1": 594, "symmetry": "Bg", "relative_intensity": null, "raman_active": true, "kinetic_energy": "O 74%, P 23%", "motion": "bends P₂O₇ groups"}, {"frequency_cm-1": 608, "symmetry": "Bu (⊥ b)", "relative_intensity": 8, "raman_active": false, "kinetic_energy": "O 70%, P 29%", "motion": "bends P₂O₇ groups"}, {"frequency_cm-1": 612, "symmetry": "Au (∥ b)", "relative_intensity": 2, "raman_active": false, "kinetic_energy": "O 69%, P 30%", "motion": "bends P₂O₇ groups"}, {"frequency_cm-1": 615, "symmetry": "Bg", "relative_intensity": null, "raman_active": true, "kinetic_energy": "O 71%, P 29%", "motion": "bends P₂O₇ groups"}, {"frequency_cm-1": 618, "symmetry": "Ag", "relative_intensity": null, "raman_active": true, "kinetic_energy": "O 70%, P 28%", "motion": "bends P₂O₇ groups"}, {"frequency_cm-1": 718, "symmetry": "Au (∥ b)", "relative_intensity": 6, "raman_active": false, "kinetic_energy": "P 56%, O 44%", "motion": "stretches P–O symmetrically"}, {"frequency_cm-1": 720, "symmetry": "Bu (⊥ b)", "relative_intensity": 2, "raman_active": false, "kinetic_energy": "P 57%, O 42%", "motion": "stretches P–O symmetrically"}, {"frequency_cm-1": 728, "symmetry": "Ag", "relative_intensity": null, "raman_active": true, "kinetic_energy": "P 54%, O 46%", "motion": "stretches P–O symmetrically"}, {"frequency_cm-1": 734, "symmetry": "Bg", "relative_intensity": null, "raman_active": true, "kinetic_energy": "P 50%, O 49%", "motion": "stretches P–O symmetrically"}, {"frequency_cm-1": 922, "symmetry": "Bu (⊥ b)", "relative_intensity": 72, "raman_active": false, "kinetic_energy": "O 81%, P 19%", "motion": "stretches P–O"}, {"frequency_cm-1": 923, "symmetry": "Bg", "relative_intensity": null, "raman_active": true, "kinetic_energy": "O 81%, P 19%", "motion": "stretches P–O"}, {"frequency_cm-1": 937, "symmetry": "Ag", "relative_intensity": null, "raman_active": true, "kinetic_energy": "O 81%, P 19%", "motion": "stretches P–O"}, {"frequency_cm-1": 940, "symmetry": "Au (∥ b)", "relative_intensity": 4, "raman_active": false, "kinetic_energy": "O 81%, P 19%", "motion": "stretches P–O"}, {"frequency_cm-1": 1018, "symmetry": "Ag", "relative_intensity": null, "raman_active": true, "kinetic_energy": "O 90%", "motion": "stretches P–O"}, {"frequency_cm-1": 1019, "symmetry": "Bg", "relative_intensity": null, "raman_active": true, "kinetic_energy": "O 94%", "motion": "stretches P–O"}, {"frequency_cm-1": 1023, "symmetry": "Au (∥ b)", "relative_intensity": 0, "raman_active": false, "kinetic_energy": "O 90%", "motion": "stretches P–O"}, {"frequency_cm-1": 1023, "symmetry": "Bu (⊥ b)", "relative_intensity": 11, "raman_active": false, "kinetic_energy": "O 95%", "motion": "stretches P–O"}, {"frequency_cm-1": 1035, "symmetry": "Au (∥ b)", "relative_intensity": 36, "raman_active": false, "kinetic_energy": "O 79%, P 21%", "motion": "stretches P–O"}, {"frequency_cm-1": 1042, "symmetry": "Bu (⊥ b)", "relative_intensity": 0, "raman_active": false, "kinetic_energy": "O 80%, P 20%", "motion": "stretches P–O"}, {"frequency_cm-1": 1057, "symmetry": "Ag", "relative_intensity": null, "raman_active": true, "kinetic_energy": "O 75%, P 25%", "motion": "stretches P–O"}, {"frequency_cm-1": 1061, "symmetry": "Bg", "relative_intensity": null, "raman_active": true, "kinetic_energy": "O 77%, P 22%", "motion": "stretches P–O"}, {"frequency_cm-1": 1074, "symmetry": "Ag", "relative_intensity": null, "raman_active": true, "kinetic_energy": "O 59%, P 41%", "motion": "stretches P–O antisymmetrically"}, {"frequency_cm-1": 1080, "symmetry": "Bu (⊥ b)", "relative_intensity": 26, "raman_active": false, "kinetic_energy": "O 58%, P 42%", "motion": "stretches P–O antisymmetrically"}, {"frequency_cm-1": 1086, "symmetry": "Au (∥ b)", "relative_intensity": 17, "raman_active": false, "kinetic_energy": "O 62%, P 38%", "motion": "stretches P–O antisymmetrically"}, {"frequency_cm-1": 1090, "symmetry": "Bg", "relative_intensity": null, "raman_active": true, "kinetic_energy": "O 61%, P 39%", "motion": "stretches P–O antisymmetrically"}, {"frequency_cm-1": 1090, "symmetry": "Ag", "relative_intensity": null, "raman_active": true, "kinetic_energy": "O 62%, P 38%", "motion": "stretches P–O antisymmetrically"}, {"frequency_cm-1": 1112, "symmetry": "Bu (⊥ b)", "relative_intensity": 100, "raman_active": false, "kinetic_energy": "O 58%, P 42%", "motion": "stretches P–O antisymmetrically"}, {"frequency_cm-1": 1121, "symmetry": "Au (∥ b)", "relative_intensity": 34, "raman_active": false, "kinetic_energy": "O 62%, P 38%", "motion": "stretches P–O antisymmetrically"}, {"frequency_cm-1": 1123, "symmetry": "Bg", "relative_intensity": null, "raman_active": true, "kinetic_energy": "O 57%, P 43%", "motion": "stretches P–O antisymmetrically"}, {"frequency_cm-1": 1142, "symmetry": "Ag", "relative_intensity": null, "raman_active": true, "kinetic_energy": "O 62%, P 38%", "motion": "stretches P–O antisymmetrically"}, {"frequency_cm-1": 1157, "symmetry": "Bg", "relative_intensity": null, "raman_active": true, "kinetic_energy": "O 62%, P 37%", "motion": "stretches P–O antisymmetrically"}, {"frequency_cm-1": 1165, "symmetry": "Au (∥ b)", "relative_intensity": 19, "raman_active": false, "kinetic_energy": "O 63%, P 37%", "motion": "stretches P–O antisymmetrically"}, {"frequency_cm-1": 1168, "symmetry": "Bu (⊥ b)", "relative_intensity": 23, "raman_active": false, "kinetic_energy": "O 63%, P 37%", "motion": "stretches P–O antisymmetrically"}, {"frequency_cm-1": 1186, "symmetry": "Ag", "relative_intensity": null, "raman_active": true, "kinetic_energy": "O 65%, P 35%", "motion": "stretches P–O antisymmetrically"}, {"frequency_cm-1": 1216, "symmetry": "Bu (⊥ b)", "relative_intensity": 18, "raman_active": false, "kinetic_energy": "O 64%, P 36%", "motion": "stretches P–O antisymmetrically"}, {"frequency_cm-1": 1246, "symmetry": "Au (∥ b)", "relative_intensity": 11, "raman_active": false, "kinetic_energy": "O 60%, P 40%", "motion": "stretches P–O antisymmetrically"}, {"frequency_cm-1": 1249, "symmetry": "Bg", "relative_intensity": null, "raman_active": true, "kinetic_energy": "O 61%, P 39%", "motion": "stretches P–O antisymmetrically"}]}, "ground_state": {"method": "r²SCAN", "program": "dft", "energy_above_hull_meV_per_atom": 0, "magnetic_order": "none"}, "notes_on_the_results": {"notes": ["The Born charges, as means over directions and each element's atoms, are 1.16 for Na, 3.47 for In, 3.53 for P and −1.67 for O. A line's dipole needn't follow from the mean Born charges, since their principal values run from −3.18 to −1.00 for O."]}, "run_times": {"this_property": ["r²SCAN DFPT Γ-point phonons, permittivity and Born charges with their ground state (44 atoms, 3×3×3 k-mesh, further k-points of its own for the field's response): 5.3 min on 16 vCPUs (Intel Xeon)."]}}